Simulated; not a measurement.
{"fragment": "SiF3", "formula": "SiF3", "covered_by": "F*, 12 in the cell, or 12.3 a nm²", "face": "CsCl-type RuSi(110)", "about": "Part of a network of reactions for the thermal atomic layer deposition of RuSi on itself. The slab was cut from the crystal at rev-vdW-DF2's lattice (a = 2.931 Å), and is 6.3 Å thick, with its lowest 50% of atoms held and Ru and Si outermost. In rev-vdW-DF2 it had the lowest surface energy of 8 endings of 5 low-index faces that aren't polar, each in its smallest cell, at chemical potentials midway between those of the film's equilibria with its two neighbouring solids. In rev-vdW-DF2's tests of this slab with Cl, CO and an adatom, a finer k-mesh than the energies' moved an energy of adsorption by up to 0.03 eV (1.5%), a wider cell (where the site was the same) by 0.02 eV (1.1%), and more held layers by 0.04 eV (2.2%), where the percentages are of those energies' mean size. The film is taken to be this form of the crystal, though it may grow in another, or be amorphous.", "method": "Plane-wave PAW DFT in our DFT code. rev-vdW-DF2 made the structures and vibrations, from starts that learned potentials proposed, and r²SCAN+rVV10, optB88-vdW and RPBE are single points on those structures. optB88-vdW is close kin to rev-vdW-DF2, so their agreement shows little. RPBE has no dispersion, so it binds large fragments too weakly, to the slab and to each other. A star marks what is adsorbed. Energies are electronic, with no zero-point energy unless they say so. PET-MAD ran with D3 dispersion. The slab is Ru32Si32, with its lowest 32 atoms held, in a cell of 0.97 nm² by 22.5 Å, with a dipole correction. Its k-mesh is 2×2 shifted for structures and 3×3 for energies, which are extrapolated from a Gaussian smearing of 0.2 eV. Each energy had a search for lower electronic states. rev-vdW-DF2's also tested for a magnet, and the other methods have spin only where it found one. In a bond or a structure the slab's atoms are marked (s) and the layer's (l), and z is from the slab's highest atom under the layer alone. Atoms count as bonded within 1.22 times the sum of their covalent radii plus 0.1 Å, and hollows of different stacking aren't told apart. Wavenumbers are with the slab held still, so by the reduced mass the stretch of a bond to one of its atoms is too low, by up to about half where that atom is much the lighter. The layer is held still too, so the stretch of a heavy atom's bond to one of its light atoms can be several times too low. The layer's copies are spectators, and whatever the equation names is added to them. Every structure has that same count, which stay whole on the slab but are arranged anew, and its energy is taken against the layer alone, as its own search arranged it, which needn't be the lowest way. What is added can squeeze the spectators into the rest of a small cell, which can cost more than on a wide face at this coverage. Only a metal atom that is added, bare or in a complex, may bond to spectators, and not if one of its ligands is their like. Any other bond to one counts as another species, and so as another step. Whether such a layer would form, or last at a process's temperature, isn't tested here.", "the_layer_alone_in_rev-vdW-DF2": {"copies_by_their_bonds": {"F to 1 Si": 10, "F to 1 Ru and 1 Si": 2}, "it_rebuilds_the_face": "It moves atoms of the slab by up to about 1.7 Å."}, "known_errors": ["Against 9 binding energies of H, O and small molecules on Ru, Rh and Ir, derived from measurements, the mean absolute error was 0.33 eV (29% of the mean size) in rev-vdW-DF2, 0.49 (43%) in r²SCAN+rVV10, 0.33 (29%) in optB88-vdW and 0.29 (25%) in RPBE. In rev-vdW-DF2, all of them were too strong. RPBE's error is mostly that of NH₃ and two alkanes, which it binds too weakly or not at all. In rev-vdW-DF2, 7 differences between them of over 0.2 eV (0.61 on average) were 25% off, and 100% had the right sign. So rev-vdW-DF2 missed our pass mark (0.2 eV and 25%, with differences under 50% off and 85% right in sign). Trends between faces are barely tested. No measured case had a halogen, a precursor or a large ligand, or was on Mo or a compound.", "That check is of clean faces. Among spectators only two values were checked, water's binding among O on Ru and CO's barrier to burning among O on Rh (with 0.44 of a layer, against the measured 0.5), and the mean absolute error was 0.18 eV (20% of the mean size) in rev-vdW-DF2, 0.33 (37%) in r²SCAN+rVV10, 0.18 (21%) in optB88-vdW and 0.27 (30%) in RPBE. These are too few for a pass.", "A lower arrangement may exist. A fragment that is no step's reactant has seldom had such a start.", "Of 161 random states and tops on covered faces, a search twice as long from another seed found one lower by over 0.1 eV for 29 (18%), by 1.12 eV at most, and only a higher one for 25. It found one for 1 of the 2 that had none.", "In 14 random cases with no spin in the narrower cells, VASP's r²SCAN+rVV10 gave the saddles' heights over their two ends within 0.008 eV of this program's on average (1.0% of their mean size), and 0.04 eV at worst."], "search": "The learned potential PET-MAD relaxed 128 starts, and then 64 changes to the lowest. Some were set aside, as a spectator rose out of contact with the slab (20 starts); one of the slab's atoms left its site (11 starts); it bonded to a spectator (9 starts); it broke up (3 starts). Another learned potential relaxed the lowest again. DFT relaxed 5 of the proposed structures.", "reaction": "3 HF(g) + SiH4(g) → SiF3* + 3.5 H2(g)", "its_energy_eV": {"covered": {"rev-vdW-DF2": -3.91, "r²SCAN+rVV10": -4.58, "optB88-vdW": -3.99, "RPBE": -2.41, "range": "2.17 eV, 58% of their mean size (0.67 eV without RPBE)", "signs": "agree"}, "clean": {"rev-vdW-DF2": -4.84, "r²SCAN+rVV10": -5.19, "optB88-vdW": -5.01, "RPBE": -3.97}}, "rise_from_the_clean_face_eV": {"rev-vdW-DF2": 0.93, "r²SCAN+rVV10": 0.61, "optB88-vdW": 1.02, "RPBE": 1.56, "range": "0.95 eV, 92% of their mean size (0.41 eV without RPBE)", "signs": "agree"}, "in_rev-vdW-DF2": {"bonded": "Si to 1 Ru", "bonded_on_the_clean_face": "Si to 1 Ru", "bonds_to_the_slab_Å": {"Si2–Ru(s)": [2.45]}, "own_bonds_Å": {"F1–Si2": 1.59, "Si2–F3": 1.59, "Si2–F4": 1.63}, "bader_charge_e": 0.02, "bader_charges_e": {"F1": -0.83, "Si2": 2.52, "F3": -0.83, "F4": -0.84}, "work_function_eV": {"the_layer_alone": 6.97, "with_it": 7.01}, "wavenumbers_cm-1": "62 104 109 152 164 168 298 312 416 749 864 910", "to_the_nearest_spectators_Å": ["F3–F(l) 2.57", "F4–F(l) 2.66", "F1–F(l) 2.68"], "structure_Å": "F1 0.00 0.00 1.90; Si2 1.23 -0.33 0.96; F3 2.06 -1.44 1.75; F4 2.19 0.98 1.04; Ru(s) 0.78 -0.97 -1.36; F(l) 3.36 -3.37 0.65; F(l) 4.59 1.71 0.15; F(l) -2.03 -1.29 0.72"}, "doubts": ["Some of these results are doubtful; see the notes after them."], "notes_on_the_results": {"doubts": ["SiF3*, with the layer, moves an atom of the slab by about 2.06 Å, so it doesn't simply lie on the face as that was cut.", "In rev-vdW-DF2 1 of 5 starts of SiF3* didn't stay as they were. The lowest of those moved an atom of the surface by 2.4 Å, 0.32 eV above the given state."]}, "run_times": ["a search for a fragment's layers with the learned potential PET-MAD (84 atoms): 1,757 s on 16 vCPUs (AMD EPYC).", "anneals by molecular dynamics, and relaxations with a learned potential, and not DFT (76 atoms): 115 s on one shared H100.", "relaxations with a learned potential, and not DFT, 2 runs (76 to 80 atoms): 2 to 3 s each on one shared H100.", "rev-vdW-DF2 relaxation of a slab in our DFT code, 10 runs (76 to 80 atoms): 45 to 122 s each on 16 vCPUs (AMD EPYC, Intel Xeon).", "rev-vdW-DF2 single point on a slab in our DFT code, with a search for lower electronic states, 5 runs (76 to 80 atoms): 21 to 317 s each on 16 vCPUs (AMD EPYC, Intel Xeon).", "a search for a fragment's poses with the learned potential PET-MAD (68 atoms): 228 s on 16 vCPUs (AMD EPYC).", "a search for a fragment's poses among spectators with the learned potential PET-MAD (80 atoms): 810 s on 16 vCPUs (Intel Xeon).", "r²SCAN+rVV10 single point on a slab in our DFT code, with a search for lower electronic states, 3 runs (76 to 80 atoms): 138 to 283 s each on 16 vCPUs (AMD EPYC, Intel Xeon).", "optB88-vdW single point on a slab in our DFT code, with a search for lower electronic states, 3 runs (76 to 80 atoms): 39 to 70 s each on 16 vCPUs (AMD EPYC, Intel Xeon).", "RPBE single point on a slab in our DFT code, with a search for lower electronic states, 3 runs (76 to 80 atoms): 24 to 34 s each on 16 vCPUs (AMD EPYC).", "rev-vdW-DF2 force constants of an adsorbate by finite differences in our DFT code (80 atoms): 1,128 s on 16 vCPUs (Intel Xeon)."]}